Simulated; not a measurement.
{"material": "amorphous SiO₂/largely crystalline HfO₂ with an oxide layer of 75% Sc and 25% Ge", "family": "dipole layers between amorphous silica and largely crystalline hafnia", "design": {"dopant": "Ge", "codopant": "Sc", "share": 75}, "added_cations_1e14_per_cm2": {"Ge": 1.81, "Sc": 5.44}, "method": "Learned potentials made this structure. NEP89 quenched the two films, and PET-MAD relaxed them, and then, with every mass set to 25 u, melted the middle of the stack at 5000 K, held it at 3200 K for 4.5 ps, cooled it to 1400 K in 9 ps and then to 100 K, and relaxed it. r²SCAN at 500 eV (PAW, Γ point, dipole correction) then relaxed it for up to 12 steps, towards 0.12 eV/Å. Atoms tagged 0 stayed where the potentials put them, and those tagged 2 moved as one body. The undoped stacks' and crystalline oxides' values were calculated beforehand in the DFT code, with the same PAW files. A threshold shift is the vacuum step of a blank, which is the same stack with a layer of HfO₂, less this stack's.", "check_against_measurements": "This method missed its check: for six elements, differences between mean shifts were 0.32 V off, where 0.25 was allowed and predicting no change gives 0.44. That supports a large change's direction, and not its size. The other quantities are unchecked. No measured shift was compared for Ge. Measured with Sc alone, in other stacks: −0.05 V for a whole film of its oxide, with fixed charge taken out (Adachi et al., ECS Transactions 11(4), 157, 2007).", "limits": "There is no silicon channel, gate metal or fixed charge, and the layer was put at the interface by hand. The potentials have no explicit long-range electrostatics. PET-MAD's energies favour large dipoles more than r²SCAN's do, so it probably exaggerates differences between layers. The slab's free faces can set its gap. The melt's height is fixed by an assumed volume for each oxide, which the added thickness mostly repeats.", "note": "This is one small glass. Its step scatters from glass to glass by 0.6 to 1.2 V, depending on the layer, so only the mean of many is a prediction. A state's shares are as the DFT code divides it among the atoms, and another division would give other shares.", "zero_of_the_shifts": "The blank only adds HfO₂ to HfO₂, which should shift nothing, yet its vacuum step lies 0.26 ± 0.05 V from that of the stack with no layer, for an unknown cause. So the zero of these shifts is unsure by about that much, and those from the blank were mostly more negative than the measured ones. This layer's mean shift is negative from the blank and positive from the stack with no layer, so the calculation doesn't show which way it moves a threshold.", "threshold_shift_of_all_cells_V": {"mean": -0.05, "standard_error": 0.074, "cells": 128, "mean_from_the_stack_with_no_layer": 0.215}, "r2SCAN": {"vacuum_step_hafnia_less_silica_eV": -0.582, "slab_gap_eV": 4.123, "highest_filled_state_shares": {"O": 0.95, "Si": 0.01, "Hf": 0.04, "Sc": 0.01, "Ge": 0.0}, "lowest_empty_state_shares": {"O": 0.52, "Si": 0.07, "Hf": 0.03, "Sc": 0.24, "Ge": 0.14}, "threshold_shift_V": -0.806, "largest_force_left_eV_per_angstrom": 0.215, "dopants": {"Ge": {"effective_coordination_number": 4.25, "oxygen_bond_angstrom": 1.793, "share_of_its_oxygens_on_Si": 0.56, "share_of_its_oxygens_on_Hf": 0.44}, "Sc": {"effective_coordination_number": 4.24, "oxygen_bond_angstrom": 2.048, "share_of_its_oxygens_on_Si": 0.29, "share_of_its_oxygens_on_Hf": 0.67}}, "Si_O_Si_bridges": 42, "oxygens_on_one_Si": 12, "O_O_bonds": 0}, "structure_from_the_learned_potentials": {"cell_angstrom": [10.5, 10.5, 29.0], "elements": "O O O Si O O Si Si O O O O O O Si O O Si Si O O O Si O O Si Si Si Si O O O Si Si O O O O O O O O O Si O Si O O O O O O Si Si Si O Si O Si O Si O O Si O Si Si O O O O O O O Hf O O O Hf O O O Hf O O O O Hf Hf Hf O Hf Hf Hf O Hf Hf O Hf O Hf Hf O O O Hf Hf O O O O O Hf O O O Hf O O O Hf Hf O Hf O Hf Hf O O O O O O O O O Hf O O O O O O O O O O Sc Sc O Sc O O O Sc Ge O O Sc O O O Sc O Ge", "tags": "001010111011001110000110000011110101011110001100110011000111111100001100212122211211121222112121112111212212211112122212222121111112221122221212111111111111111111111", "positions_angstrom": [[1.993, 1.491, 8.982], [4.124, 2.274, 7.585], [2.658, 8.303, 12.03], [9.264, 4.665, 6.061], [9.9, 7.397, 11.985], [5.684, 2.677, 5.554], [4.666, 10.166, 9.64], [4.221, 2.522, 10.958], [8.876, 8.912, 10.07], [8.797, 4.752, 7.615], [5.441, 6.425, 10.96], [0.748, 5.967, 10.118], [2.145, 7.383, 8.045], [10.11, 0.345, 8.737], [6.182, 4.928, 10.916], [9.054, 9.957, 12.484], [3.471, 3.459, 9.861], [0.971, 0.713, 7.974], [4.201, 2.12, 5.979], [4.209, 0.537, 5.617], [8.827, 8.846, 6.07], [4.864, 1.196, 10.23], [8.701, 10.306, 9.29], [0.707, 1.694, 6.692], [6.186, 9.282, 6.05], [2.077, 8.446, 6.812], [9.853, 7.606, 6.38], [4.667, 9.713, 6.438], [5.843, 7.906, 11.543], [0.916, 1.513, 13.543], [8.888, 3.398, 9.821], [6.637, 4.606, 9.359], [0.854, 7.152, 9.01], [9.57, 3.28, 11.284], [7.365, 2.613, 7.684], [3.039, 2.022, 11.993], [4.688, 10.034, 8.026], [3.168, 9.725, 9.964], [1.409, 6.232, 12.857], [0.937, 8.46, 9.994], [0.961, 0.584, 16.103], [10.065, 7.369, 8.007], [2.804, 2.816, 5.406], [7.881, 3.848, 8.602], [5.603, 9.09, 10.44], [7.691, 0.171, 16.366], [1.689, 9.894, 7.417], [1.978, 3.761, 7.683], [8.674, 2.412, 12.382], [10.006, 4.674, 11.968], [3.549, 8.567, 6.137], [7.71, 10.076, 8.074], [2.005, 9.239, 10.886], [0.264, 6.048, 11.706], [2.926, 2.761, 8.552], [8.186, 3.61, 5.388], [1.425, 3.113, 6.298], [6.412, 0.73, 12.799], [1.457, 1.555, 11.996], [1.276, 0.021, 11.529], [8.832, 8.524, 11.621], [10.202, 2.999, 18.186], [7.406, 7.906, 11.931], [2.021, 7.647, 13.372], [9.304, 6.249, 5.644], [7.235, 2.443, 6.062], [7.643, 9.903, 6.463], [7.726, 0.898, 5.771], [7.953, 0.822, 10.303], [5.296, 3.604, 11.517], [0.268, 4.088, 5.727], [0.856, 7.983, 5.829], [8.312, 4.729, 23.56], [1.185, 9.735, 18.995], [1.767, 2.976, 23.184], [6.939, 9.624, 17.412], [8.309, 1.23, 23.556], [0.296, 9.977, 21.799], [9.682, 8.226, 22.085], [6.154, 6.947, 16.001], [1.812, 4.418, 19.662], [0.294, 2.978, 21.797], [3.883, 4.604, 16.349], [9.402, 9.809, 17.91], [2.043, 1.536, 18.663], [3.019, 9.984, 21.601], [6.819, 8.402, 19.544], [1.768, 9.977, 23.186], [1.768, 6.476, 23.18], [7.019, 6.476, 23.188], [5.934, 3.999, 15.911], [2.784, 9.204, 15.871], [4.434, 8.229, 22.082], [5.564, 7.994, 17.752], [3.062, 8.229, 23.552], [7.935, 10.078, 19.378], [8.104, 6.644, 19.542], [4.203, 1.215, 19.998], [7.015, 2.976, 23.185], [9.391, 8.201, 19.961], [8.48, 2.848, 19.415], [0.464, 4.891, 18.305], [0.619, 1.228, 23.612], [4.323, 4.736, 19.987], [3.062, 4.726, 23.55], [9.682, 1.227, 22.085], [0.183, 0.971, 18.044], [5.871, 8.231, 23.612], [5.544, 2.976, 21.794], [8.596, 10.042, 15.193], [9.566, 1.098, 19.895], [3.767, 9.558, 17.617], [3.072, 10.124, 19.416], [3.021, 6.478, 21.596], [7.003, 1.389, 19.323], [5.547, 6.479, 21.798], [4.429, 1.226, 22.085], [0.621, 4.73, 23.61], [4.296, 3.149, 17.703], [8.27, 9.977, 21.601], [7.017, 9.977, 23.184], [9.68, 4.727, 22.085], [8.312, 8.227, 23.558], [3.246, 2.982, 19.457], [0.621, 8.224, 23.611], [3.154, 6.316, 19.45], [0.11, 8.179, 18.159], [5.111, 5.696, 13.929], [3.126, 7.448, 14.576], [1.263, 6.766, 19.02], [9.273, 4.799, 19.943], [8.269, 6.477, 21.602], [0.296, 6.476, 21.79], [5.87, 4.727, 23.609], [6.33, 0.931, 15.728], [1.915, 4.694, 16.984], [4.433, 4.727, 22.08], [5.868, 1.226, 23.611], [3.015, 2.973, 21.597], [3.061, 1.229, 23.56], [7.452, 3.833, 18.052], [8.266, 2.981, 21.6], [4.016, 8.195, 19.838], [5.548, 9.978, 21.792], [3.973, 6.524, 17.576], [9.341, 6.435, 17.845], [8.386, 1.443, 17.111], [5.332, 10.456, 14.28], [10.362, 10.306, 14.407], [8.144, 5.174, 14.888], [2.224, 1.903, 15.036], [7.355, 4.943, 11.976], [3.405, 0.352, 14.717], [1.111, 8.82, 14.047], [6.26, 2.482, 17.238], [7.926, 0.856, 12.042], [4.879, 8.862, 15.521], [6.552, 6.3, 18.368], [6.76, 4.491, 13.844], [1.247, 8.252, 16.596], [5.245, 8.379, 13.03], [0.485, 2.48, 11.112], [7.387, 5.379, 16.637], [3.249, 3.486, 14.916], [5.081, 7.314, 14.538]]}, "structure_after_r2SCAN": {"cell_angstrom": [10.5, 10.5, 29.0], "elements": "O O O Si O O Si Si O O O O O O Si O O Si Si O O O Si O O Si Si Si Si O O O Si Si O O O O O O O O O Si O Si O O O O O O Si Si Si O Si O Si O Si O O Si O Si Si O O O O O O O Hf O O O Hf O O O Hf O O O O Hf Hf Hf O Hf Hf Hf O Hf Hf O Hf O Hf Hf O O O Hf Hf O O O O O Hf O O O Hf O O O Hf Hf O Hf O Hf Hf O O O O O O O O O Hf O O O O O O O O O O Sc Sc O Sc O O O Sc Ge O O Sc O O O Sc O Ge", "tags": "001010111011001110000110000011110101011110001100110011000111111100001100212122211211121222112121112111212212211112122212222121111112221122221212111111111111111111111", "positions_angstrom": [[1.993, 1.491, 8.982], [4.124, 2.274, 7.585], [2.834, 8.121, 11.906], [9.264, 4.665, 6.061], [9.921, 7.267, 11.939], [5.684, 2.677, 5.554], [4.643, 10.111, 9.646], [4.207, 2.428, 10.957], [8.961, 8.856, 9.988], [8.797, 4.752, 7.615], [5.353, 6.272, 10.938], [0.711, 5.894, 10.018], [2.145, 7.383, 8.045], [10.11, 0.345, 8.737], [6.154, 4.82, 10.938], [9.047, 9.81, 12.415], [3.507, 3.42, 9.866], [0.971, 0.713, 7.974], [4.201, 2.12, 5.979], [4.209, 0.537, 5.617], [8.827, 8.846, 6.07], [4.897, 1.125, 10.233], [8.718, 10.269, 9.282], [0.707, 1.694, 6.692], [6.186, 9.282, 6.05], [2.077, 8.446, 6.812], [9.853, 7.606, 6.38], [4.667, 9.713, 6.438], [5.856, 7.735, 11.468], [1.052, 1.368, 13.704], [8.886, 3.318, 9.803], [6.644, 4.566, 9.379], [0.854, 7.152, 9.01], [9.514, 3.146, 11.29], [7.365, 2.613, 7.684], [2.994, 1.919, 11.918], [4.688, 10.034, 8.026], [3.12, 9.775, 9.948], [1.517, 6.02, 12.652], [0.962, 8.407, 10.036], [1.233, -0.114, 16.022], [10.065, 7.369, 8.007], [2.804, 2.816, 5.406], [7.881, 3.848, 8.602], [5.503, 8.973, 10.453], [8.004, -0.42, 16.276], [1.689, 9.894, 7.417], [1.978, 3.761, 7.683], [8.499, 2.353, 12.375], [10.003, 4.55, 11.896], [3.549, 8.567, 6.137], [7.71, 10.076, 8.074], [2.06, 9.148, 10.925], [0.27, 5.916, 11.614], [2.926, 2.761, 8.552], [8.186, 3.61, 5.388], [1.425, 3.113, 6.298], [6.407, 0.525, 12.83], [1.458, 1.411, 12.123], [1.318, -0.162, 11.724], [8.871, 8.399, 11.521], [10.606, 2.214, 18.08], [7.446, 7.726, 11.645], [2.21, 7.371, 13.217], [9.304, 6.249, 5.644], [7.235, 2.443, 6.062], [7.643, 9.903, 6.463], [7.726, 0.898, 5.771], [7.946, 0.738, 10.317], [5.322, 3.466, 11.53], [0.268, 4.088, 5.727], [0.856, 7.983, 5.829], [8.635, 3.927, 23.368], [1.439, 8.921, 18.85], [2.091, 2.175, 22.992], [7.186, 9.052, 17.288], [8.632, 0.428, 23.364], [0.619, 9.176, 21.607], [10.006, 7.425, 21.893], [6.631, 6.548, 15.795], [2.247, 3.643, 19.252], [0.617, 2.177, 21.605], [4.325, 4.014, 15.946], [9.652, 8.986, 17.777], [2.361, 0.718, 18.55], [3.342, 9.182, 21.409], [7.138, 7.688, 19.366], [2.091, 9.176, 22.994], [2.092, 5.674, 22.988], [7.342, 5.675, 22.996], [6.293, 3.453, 15.792], [2.927, 8.725, 15.79], [4.757, 7.427, 21.89], [5.887, 7.382, 17.61], [3.386, 7.428, 23.36], [8.196, 9.391, 19.211], [8.433, 5.839, 19.354], [4.558, 0.415, 19.802], [7.338, 2.175, 22.993], [9.725, 7.33, 19.775], [8.841, 2.131, 19.203], [0.849, 4.063, 17.942], [0.942, 0.426, 23.42], [4.693, 3.937, 19.794], [3.386, 3.925, 23.358], [10.005, 0.426, 21.893], [0.459, 0.146, 17.934], [6.194, 7.429, 23.421], [5.867, 2.174, 21.602], [8.849, 9.492, 15.052], [9.829, 0.316, 19.739], [3.99, 8.795, 17.532], [3.317, 9.368, 19.29], [3.344, 5.677, 21.404], [7.286, 0.754, 19.092], [5.87, 5.677, 21.606], [4.753, 0.425, 21.893], [0.944, 3.928, 23.418], [4.57, 2.461, 17.434], [8.593, 9.176, 21.409], [7.34, 9.176, 22.992], [10.003, 3.926, 21.893], [8.636, 7.426, 23.366], [3.645, 2.174, 19.232], [0.944, 7.423, 23.419], [3.523, 5.519, 19.231], [0.4, 7.373, 17.96], [5.124, 5.165, 14.203], [3.323, 7.118, 14.372], [1.64, 5.924, 18.657], [9.633, 4.042, 19.754], [8.592, 5.676, 21.41], [0.62, 5.675, 21.599], [6.193, 3.926, 23.417], [6.677, 0.44, 15.705], [2.14, 3.557, 16.47], [4.756, 3.925, 21.888], [6.191, 0.425, 23.419], [3.338, 2.171, 21.405], [3.384, 0.427, 23.368], [7.855, 3.217, 17.869], [8.589, 2.179, 21.408], [4.34, 7.396, 19.654], [5.872, 9.177, 21.6], [4.303, 5.733, 17.337], [9.653, 5.61, 17.593], [8.87, 0.725, 17.061], [5.454, 10.072, 14.333], [10.592, 9.976, 14.307], [8.431, 4.47, 14.651], [2.416, 1.667, 15.25], [7.314, 4.89, 12.007], [3.58, -0.044, 14.806], [1.284, 8.49, 13.926], [6.528, 1.918, 17.178], [7.902, 0.696, 12.053], [5.088, 8.372, 15.496], [6.875, 5.653, 18.127], [6.966, 3.875, 13.706], [1.47, 7.558, 16.374], [5.45, 8.012, 13.043], [0.358, 2.218, 11.251], [7.809, 4.832, 16.434], [3.849, 2.725, 14.583], [5.33, 6.879, 14.51]]}, "run_times": ["melt and quench of 2 cells with the learned potential PET-MAD, 64 runs (165 atoms): 1,991 to 5,880 s each on 4 vCPUs (AMD EPYC, Intel Xeon).", "r²SCAN relaxation, 128 runs (165 atoms): 129 to 1,307 s each on 16 vCPUs (AMD EPYC, Intel Xeon).", "HSE06 single point, 4 runs (165 atoms): 437 to 1,139 s each on 16 vCPUs (AMD EPYC, Intel Xeon)."]}